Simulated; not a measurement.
{"formula": "TeO2", "space_group": "Pbca", "property": "point defect", "of": {"defect": "Cl on O's site", "site": ["O", "8c", 0.2137, 0.0808, 0.6666]}, "method": {"name": "r²SCAN+rVV10 supercell at one k-point, searched from several starting structures in PBEsol, corrected for its size, and set against HSE06's band edges", "program": "VASP 6.6.1, with our DFT code for the band edges and the permittivity, and pydefect 0.10.1 for the correction", "known_error": "Twenty donors' levels were 0.15 eV from measured ones on average, but the seven deeper than 0.1 eV were 0.4 off and the worst 1.4; formation energies were 0.5 eV off for Schottky and Frenkel pairs, nearly all in halides, and a like calculation of neutral oxygen vacancies was 0.8 eV off."}, "notes": ["Charges from +1 to −1 were calculated, in a supercell of 96 atoms whose images lie 11.2 Å apart. There, at one mean-value k-point, away from Γ, VASP relaxed eleven defect structures with PBEsol, and then, with r²SCAN+rVV10, the best at each charge that the defect held. A relaxation stops, often at its first step in the second functional, once it is predicted to gain under 4 meV more in the first or 8 meV in the second, and that gain is counted. One that runs out of steps may have up to 50 meV left. The size correction (after Kumagai and Oba) uses a static permittivity of 8 to 23 by axis. Of two sites it is on the one that is lowest at a charge of +1, by 0.69 eV in PBEsol. Its other charges were started only there, and on another site its levels may differ.", "The remaining notes are on the crystal's structure and ground state.", "A real form can lie above another if it is made at high pressure or temperature. DFT can also misrank two forms, as r²SCAN puts rutile above anatase, and hcp Co above bcc.", "The gap in r²SCAN+rVV10 is typically 20 to 30% too narrow, by our tests."], "caution": "Some of these results are doubtful; see the notes after them.", "structure": {"cell": {"a": 5.359, "b": 5.61, "c": 12.159}, "sites": [["Te", "8c", 0.0205, 0.123, 0.1177], ["O", "8c", 0.139, 0.1697, 0.9715], ["O", "8c", 0.2137, 0.0808, 0.6666]], "relaxed_in": "r²SCAN+rVV10", "starting_structure": "a measured one from the Crystallography Open Database"}, "values": {"host_band_gap_eV": 3.29, "stable_charges": [1, -1], "transition_levels": [{"charges": "+1/-1", "above_valence_band_eV": 2.65, "below_conduction_band_eV": 0.64}], "formation_energy_with_fermi_level_at_valence_band_top_eV": {"+1": -0.51, "0": 2.27, "-1": 4.79}, "formation_energy_with_fermi_level_in_mid_gap_eV": 1.14, "growth_for_these_energies": {"favours_the_defect": "most", "chemical_potentials_from_elements_at_0_K_eV": {"Cl": -1.32, "O": -1.67}, "in_equilibrium_with": ["elemental Te", "solid Te₆O₁₁Cl₂ from the Materials Project"]}, "capture_of_a_carrier": {"charge_before": -1, "captures": "hole", "zero_phonon_line_eV": 2.52, "relaxation_energy_eV": 0.74, "mean_phonon_energy_meV": 52, "huang_rhys_factor": 14.2, "classical_barrier_to_nonradiative_capture_eV": 1.07, "emission_peak_if_radiative_eV": 1.78, "emission_width_at_300_K_eV": 0.53}}, "ground_state": {"method": "r²SCAN+rVV10", "program": "our DFT code", "energy_above_hull_meV_per_atom": 7, "magnetic_order": "none"}, "notes_on_the_results": {"notes": ["Aligned by the mean electrostatic potential, HSE06's valence-band top lies 0.47 eV below r²SCAN+rVV10's, and its conduction-band bottom 0.28 eV above r²SCAN+rVV10's, whose gap is 2.55 eV with the supercell's settings. These values leave out spin–orbit coupling, which narrows the ground state's gap by 0.07 eV. Unless it is said below, a deep level stays put while those edges move, so its depth changes by that edge's shift.", "The level (+1/−1) takes more than one electron at once (negative U), and there the charge 0 lies 0.13 eV higher.", "At a charge of +1, it has 3 Te at 2.56 to 3.02 Å and 3 O at 2.99 to 3.12 Å, where O had 3 Te at 1.92 to 3.12 Å and 3 O at 2.78 to 2.87 Å, and lies 0.3 Å off the site. At a charge of −1, it has 1 Te at 2.41 Å and 1 O at 2.83 Å, where O had 2 Te at 1.92 to 2.05 Å and 1 O at 2.83 Å (of which 1 Te is now 3.05 Å away), and one Te atom has moved 1.1 Å away from the defect's site.", "At a charge of −1 the defect can capture a hole from the valence-band top, which frees 2.52 eV. The atoms then move, by 4.3 amu^½ Å in mass-weighted distance, and give 0.74 eV to phonons, so the emission peaks at 1.78 eV. Of that relaxation, 0.23 eV is the correction for the cell's size, mostly for the ions' polarisation beyond it. The motion and its forces are only those within the cell. By the forces that set off that motion, the phonons' mean energy is 52 meV, and so the Huang–Rhys factor is 14. That makes the band 0.46 eV wide at half its height in the cold, and 0.53 eV at 300 K. The two states' parabolas cross 1.1 eV up, which is the classical barrier to capture without light. Any error in HSE06's gap passes into these energies. This capture is at the level (0/−1), 2.52 eV above the valence-band top and 0.77 eV below the conduction-band bottom. That isn't among the levels above, since the state at a charge of 0 misses being stable by 0.13 eV where it comes nearest. In that state, with one unpaired electron and 60% of the atoms' spin on one Te, it has 2 Te at 2.47 to 2.85 Å and 2 O at 2.87 to 2.98 Å, where O had 2 Te at 1.92 to 2.05 Å and 2 O at 2.83 Å, and one Te atom has moved 0.9 Å away from the defect's site. Stiff modes rule the phonons' mean energy, so the Huang–Rhys factor is a lower bound. In our tests in GaN, this method's emission peaks were 0.15 to 0.9 eV too low.", "Cl₂ and O₂ are taken as no richer than at 1000 K and 1 bar, and all else is at 0 K. With the Fermi level less than 0.51 eV above the valence-band top its energy is below zero, so it would form until it had pushed the Fermi level back.", "Only the nearest neighbours are listed, so longer bonds may be left out. HSE06 often makes so wide a gap too narrow, by a few tenths of an eV or, in the widest, by over 2 eV, so levels may lie further from one edge or both than is given, and one just inside the true gap may be missed. The edges' error also passes into the formation energies of charged states, and of those with a shallow or localised carrier.", "The remaining notes are on the crystal's structure and ground state.", "The crystal lies 7 meV per atom above another structure of this formula, a measured one (COD 1530871) in space group P4_32_12, whose strongest bonds, judged by their lengths, form a three-dimensional network."]}, "run_times": {"this_property": ["Our DFT code, r²SCAN single point, 2 runs (24 atoms): 9 s (24 k-points) and 24 s (100 k-points) on 4 vCPUs (AMD EPYC).", "Our DFT code, r²SCAN single point with band energies (24 atoms, 24 k-points, bands at 70 k-points): 13 s on 16 vCPUs (AMD EPYC).", "Our DFT code, r²SCAN single point with band energies, 2 runs (24 atoms): 12 s (24 k-points, bands at 12 k-points) and 24 s (64 k-points, bands at 4 k-points) on 4 vCPUs (AMD EPYC).", "Our DFT code, HSE06 single point with band energies (24 atoms, 24 k-points, bands at 1 k-point): 91 s on 16 vCPUs (AMD EPYC).", "Our DFT code, r²SCAN DFPT Γ-point phonons, permittivity and Born charges with their ground state (24 atoms, 48 k-points, further k-points of its own for the field's response): 84 s on 16 vCPUs (AMD EPYC).", "pydefect, finite-size charge corrections, 14 runs: 2 to 4 s each on 4 vCPUs (AMD EPYC), summing to 41 s.", "Its runs, timed or not, include those on the perfect crystal, and any on an element, but not those behind its hull of competing phases."]}}